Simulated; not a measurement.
{"formula": "PtSe2", "space_group": "P-3m1", "property": "the band gap in LAK, TASK, mTASK or HLE17, semilocal stand-ins for a hybrid", "method": {"name": "a meta-GGA made for gaps, starting from the crystal as relaxed in r²SCAN+rVV10", "program": "VASP 6.6.1", "settings": {"functional": "HLE17"}, "run_in": "HLE17", "in_general": "Each meta-GGA is self-consistent on the ground state's structure and magnetic order, without spin–orbit coupling. In our tests against measured gaps, mean errors for s–p semiconductors and wide-gap insulators were: TASK +0.1 and −0.5 eV, mTASK +0.4 and +0.5, LAK −0.2 and −2.4, HLE17 −0.3 and −1.7, and r²SCAN −0.6 and −2.5. All were low for oxides with empty d shells, and TASK averaged −0.7 in oxides and fluorides. VASP gives the levels, and our own scripts find the band edges. Any check in GPAW calls Libxc through a wrapper of our own for LAK and HLE17, and makes some of its PAW files afresh.", "caveats": ["HLE17's authors scaled its exchange and correlation empirically, partly to match semiconductors' measured band gaps, and this crystal may have been among those used."]}, "structure": {"cell": {"a": 3.729, "c": 5.271}, "sites": [["Pt", "1a", 0, 0, 0], ["Se", "2d", "1/3", "2/3", 0.2464]], "relaxed_in": "r²SCAN+rVV10", "starting_structure": "a measured one from the Crystallography Open Database"}, "values": {"band_gap_in_HLE17_in_eV": 0, "excess_of_the_least_direct_gap_over_the_band_gap_in_HLE17_in_eV": null}, "notes_on_the_results": {"notes": ["Band gap in HLE17, by VASP, on the structure that r²SCAN+rVV10 gave: none, as the valence and conduction bands overlap, by at least 0.24 eV. The valence bands' top is at Γ, and the conduction bands' bottom at a point near k = (0, 0.28, 0.3). Here k is in the reciprocal axes of the conventional cell.", "Band gap in r²SCAN+rVV10 itself, by our DFT code in the ground state: none, as the valence and conduction bands overlap, by at least 0.22 eV. The valence bands' top is at Γ, and the conduction bands' bottom at a point near k = (0, 0.29, 0.3)."]}, "run_times": {"this_calculation": ["VASP, HLE17 ground state and band-edge search (3 atoms, 450 k-points): 4.7 min on 16 vCPUs (AMD EPYC)."]}}